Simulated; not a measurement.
{"formula": "Ti5Zn", "space_group": "P-62m", "property": "electric field gradients and quadrupole couplings", "method": {"name": "r²SCAN", "program": "dft", "known_error": "In our tests on 74 crystals, none a known magnet or with a U, 83 quadrupole couplings lay typically 10% from the measured ones, but small ones can be far off, and in four salts with nearly degenerate d orbitals Fe's Mössbauer splittings were mostly 1.6 to 3 times too large."}, "notes": ["The gradients are for atoms at rest. Vzz is the tensor's principal value of largest size. A coupling is the size of eQVzz/h, for the isotope's tabulated quadrupole moment Q (Stone, IAEA, INDC(NDS)-0833, 2021). A site's number counts its element's sites in the structure's order.", "The gradients are those of the magnetic state, whose order, uneven filling of the orbitals or slight distortion can give a site a gradient or an asymmetry that the structure's symmetry forbids. Where it makes a site's atoms differ, the largest is given. An NQR line leaves out the hyperfine field of that order, which would split it."], "caution": "Some of these results are doubtful; see the notes after them.", "structure": {"cell": {"a": 4.982, "c": 4.64}, "sites": [["Ti", "2c", "1/3", "2/3", 0], ["Ti", "3g", 0.3183, 0, 0.5], ["Zn", "1a", 0, 0, 0]], "relaxed_in": "r²SCAN", "starting_structure": "a calculated one from the Open Quantum Materials Database"}, "values": {"sites": {"Ti1": {"Vzz_1e21_V_per_m2": 0.75, "asymmetry": 0.0, "isotope": "49Ti", "quadrupole_coupling_size_MHz": 4.46, "highest_NQR_line_MHz": 0.957}, "Ti2": {"Vzz_1e21_V_per_m2": -1.6, "asymmetry": 0.28, "isotope": "49Ti", "quadrupole_coupling_size_MHz": 9.57, "highest_NQR_line_MHz": 2.04}, "Zn": {"Vzz_1e21_V_per_m2": 0.1, "asymmetry": 0.0, "Vzz_axis": "along c", "isotope": "67Zn", "quadrupole_coupling_size_MHz": 0.296, "highest_NQR_line_MHz": 0.089}}}, "ground_state": {"method": "r²SCAN", "program": "dft", "energy_above_hull_meV_per_atom": 57, "magnetic_order": "ferromagnetic", "kind_of_order_is_decided_in_this_method": false}, "notes_on_the_results": {"notes": ["At Ti1 and Ti2, a coarser mesh of k-points may change the gradient by up to a quarter, or by 0.04 × 10²¹ V/m² where it is small.", "The remaining notes are on the crystal's structure and ground state.", "The magnetic order is undecided, since the lowest states are too close to rank with confidence. DFT often gives a metal weak moments that the real one lacks, so this one's may not be real."]}, "run_times": {"this_property": ["r²SCAN single point with electric field gradients, 2 runs (6 atoms, spin-polarised): 46 s (2,366 k-points) and 57 s (5,202 k-points) on 16 vCPUs."]}}